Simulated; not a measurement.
{"material": "P4/mbm Hf₃Ge₂(100) on Pnma CsPbBr₃(010)", "family": "metals on semiconductors and insulators", "design": {"substrate": "CsPbBr3", "film": "Hf3Ge2", "fit": 1}, "method": "One abrupt interface between two stoichiometric slabs in vacuum, at 0 K, with the film strained to the substrate. Indices are on the axes of each space group's standard setting. Each crystal was relaxed beforehand in r²SCAN+rVV10 in VASP. The learned potential PET-MAD ranked its faces and endings, and with D3 chose the arrangement, and but for magnetic metals and some other magnets set the film's thinning and inner displacements and each slab's far face, which DFT holds as they are. r²SCAN+rVV10 in our DFT code (PAW, 480 eV, dipole correction) relaxed up to 6 Å on each side of the interface, and the same atoms of each slab alone, for up to three pairs of endings. The values are those of the pair with the highest work of separation less the cost of its two cuts, which is the potential's less what the bare slabs gain in DFT. Band edges are those of the unstrained bulk crystals in HSE06, plus any spin–orbit shift, lined up by the atoms' potentials in each slab's middle, and followed to the interface along any field there. The spin–orbit shifts of CsPbBr₃ are HSE06's own, on that build. They're how far the whole zone's edges move, against the mean potential, when the coupling is turned on.", "check_against_measurements": {"summary": "The barriers were compared with published measurements on 249 pairs, whatever face was measured and with a pair's two barriers related by its measured gap, and were 0.45 eV off for electrons and 0.53 for holes (root mean square), with the largest misses on wide gaps. Their differences between two substrates under one metal beat predicting none, though for electrons only narrowly without the gaps of over 5 eV, but those between two metals on one substrate didn't: they were 0.44 eV off against 0.38, though 70% of those measured at 0.2 eV or more had the right sign. The works were compared with those of 62 pairs, mostly from liquid drops on ceramics or glass and then raised by 28% (the median by which the solid metals' calculated surface energies exceed their liquids' measured surface tensions), and were 0.76 J/m² too high on average, most of all on nitrides, SiC and diamond, and their differences were worse than predicting none (1.04 against 0.54 J/m²). The dipole is unchecked. Where two metals' barriers were calculated to differ by 0.65 eV or more, the measured difference was typically a third of that, so a ranking of metals is the calculation's, and may not hold in real contacts. The 25 electron barriers that were calculated at 0.6 eV or less, with 1.5 eV or more for holes, were 0.5 eV too low on average. About a fifth of the library was added after this comparison: most of its magnets, ordered alloys and semimetals, every crystal of over 24 atoms, and those with Pr, Nd or a noble gas. Eleven electron barriers with those metals, seven of them Cr's, were then 0.77 eV off, or 0.43 without Cr on BN, which was 2.2 eV too low. Three more were stopped unfinished.", "properties": {"electron barrier": {"bar": "missed, with an error in a change of substrate of 0.63 eV, against a bar of 0.40 and 1.31 for predicting no change", "least_change_taken_as_resolved": "0.65 eV"}, "hole barrier": {"bar": "missed, with an error in a change of substrate of 0.80 eV, against a bar of 0.40 and 1.71 for predicting no change", "least_change_taken_as_resolved": "0.8 eV"}}, "failed": {"a barrier's change between two metals on one substrate": "an error of 0.44 eV, against a bar of 0.40 and 0.38 for predicting no change", "work of separation": "an error in a change of 1.04 J/m², against a bar of 0.45 and 0.54 for predicting no change"}}, "known_limit": "Against measurements of liquid metals on crystals with a gap, this method's works of separation did worse than predicting no change. They are those of ideal, clean faces, and can be many times the measured ones, above all on diamond, SiC and nitrides.", "warnings": ["Nothing tests how far the two crystals would react in time, or whether this interface could be grown. Other faces, endings or oxygen contents can give very different values."], "caution": "Some of these results are doubtful; see the notes after them.", "substrate": {"formula": "CsPbBr3", "space_group": "Pnma", "lattice_lengths_A": [8.429, 11.757, 7.938], "face": "(010)", "cells_in_the_ending": 1, "outer_planes_before_relaxing": "Br₂, Pb₂ at 0.4 Å, Br₂ at 0.8 Å", "on_the_relaxed_bare_face": "each element's outermost atom lies at a depth of 0.0 Å for Br, 0.2 Å for Pb and 3.1 Å for Cs", "hse06_gap_eV": 1.47, "r2scan_rvv10_gap_without_spin_orbit_coupling_eV": 2.33, "spin_orbit_coupling_included": true, "bare_ionisation_energy_eV": 5.86, "bare_electron_affinity_eV": 4.39}, "film": {"formula": "Hf3Ge2", "space_group": "P4/mbm", "lattice_lengths_A": [7.088, 7.088, 3.684], "face": "(100)", "cells_in_the_ending": 1, "outer_planes_before_relaxing": "Hf, HfGe at 1.1 Å, HfGe at 2.5 Å", "on_the_relaxed_bare_face": "each element's outermost atom lies at a depth of 0.0 Å for Hf and 0.7 Å for Ge", "note": "The lattice lengths are the unstrained crystal's, and the bare levels the strained film's.", "bare_work_function_eV": 3.45}, "fit": "5 cells of Hf₃Ge₂(100) on 2 of CsPbBr₃(010), with [01-1] along [001], in 133.8 Å² and 180 atoms; the film is strained by +3.7% and −1.2% in the plane and −0.5% along its normal", "values": {"electron_barrier_eV": 0.71, "hole_barrier_eV": 0.77, "work_of_separation_J_per_m2": 1.84, "shortest_distance_across_A": 2.63, "interface_dipole_eV": -1.65}, "standard_errors": {}, "definitions": {"electron_barrier_eV": "The substrate's conduction edge less the Fermi level.", "hole_barrier_eV": "The Fermi level less the substrate's valence edge.", "work_of_separation_J_per_m2": "The energy to part the interface into two relaxed slabs, with the film still strained.", "shortest_distance_across_A": "The shortest distance between an atom of the substrate and one of the film.", "interface_dipole_eV": "How far joining raises the film's levels against the substrate's, from where a common vacuum level puts them."}, "search": ["the learned potential PET-MAD, with D3's dispersion, relaxed 64 placings of 4 pairs of endings, and has a work of separation of 1.88 J/m² for this one", "CsPbBr₃ ends, before relaxing and in one cell of its face, in Br₂, Pb₂ at 0.4 Å, Br₂ at 0.8 Å", "Hf₃Ge₂ ends, before relaxing and in one cell of its face, in Hf, HfGe at 1.1 Å, HfGe at 2.5 Å"], "other_endings": null, "bonding": "shortest distance across 2.63 Å (Hf–Br, the film's atom first); contacts within 1.17 times their covalent radii and 0.7 Å of both atoms' shortest: Hf–Br 13.5 per nm² at 2.63–3.00 Å, Ge–Pb 4.5 per nm² at 2.76–2.97 Å, Hf–Pb 5.2 per nm² at 2.99–3.54 Å", "structure": {"cell_A": [[7.938, 0.0, 0.0], [0.0, 16.858, 0.0], [0.0, 0.0, 50.4]], "symbols": "Cs Cs Br Br Br Br Pb Pb Br Br Cs Cs Br Br Br Br Pb Pb Br Br Cs Cs Br Br Br Br Pb Pb Br Br Cs Cs Br Br Br Br Pb Pb Br Br Cs Cs Br Br Br Br Pb Pb Br Br Cs Cs Br Br Br Br Pb Pb Br Br Cs Cs Br Br Br Br Pb Pb Br Br Cs Cs Br Br Br Br Pb Pb Br Br Ge Hf Hf Ge Hf Ge Hf Hf Ge Hf Ge Hf Hf Ge Hf Ge Hf Hf Ge Hf Ge Hf Hf Ge Hf Ge Hf Hf Ge Hf Ge Hf Hf Ge Hf Ge Hf Hf Ge Hf Ge Hf Hf Ge Hf Ge Hf Hf Ge Hf Ge Hf Hf Ge Hf Ge Hf Hf Ge Hf Ge Hf Hf Ge Hf Ge Hf Hf Ge Hf Ge Hf Hf Ge Hf Ge Hf Hf Ge Hf Ge Hf Hf Ge Hf Ge Hf Hf Ge Hf Ge Hf Hf Ge Hf Ge Hf Hf Ge Hf", "substrate_atoms": 80, "positions_from_the_learned_potential_A": [[4.01, 7.87, 7.61], [7.91, 3.66, 7.61], [3.62, 4.26, 7.33], [0.33, 0.03, 7.33], [5.49, 1.66, 9.93], [6.42, 5.88, 9.94], [3.96, 4.21, 10.25], [0.01, 16.85, 10.25], [2.47, 6.78, 10.72], [1.5, 2.57, 10.72], [3.79, 0.58, 13.29], [0.18, 4.8, 13.29], [4.48, 4.18, 13.29], [7.43, 8.4, 13.29], [1.51, 2.56, 15.82], [2.46, 6.78, 15.82], [0.0, 0.0, 16.22], [3.97, 4.21, 16.22], [6.43, 5.87, 16.63], [5.48, 1.65, 16.63], [4.15, 7.85, 19.16], [7.76, 3.63, 19.16], [3.46, 4.25, 19.16], [0.51, 0.03, 19.16], [5.48, 1.65, 21.69], [6.43, 5.87, 21.69], [3.97, 4.21, 22.1], [0.0, 0.0, 22.1], [2.46, 6.78, 22.51], [1.51, 2.56, 22.51], [3.9, 0.67, 24.78], [0.1, 4.86, 24.78], [4.18, 4.35, 25.07], [7.66, 8.44, 25.04], [0.65, 2.92, 27.92], [2.34, 6.08, 28.76], [0.55, 15.97, 28.78], [4.71, 3.65, 28.42], [6.77, 6.21, 27.99], [4.19, 0.69, 28.65], [4.01, 16.3, 7.61], [7.91, 12.09, 7.61], [3.62, 12.69, 7.33], [0.33, 8.46, 7.33], [5.49, 10.09, 9.93], [6.42, 14.31, 9.94], [3.96, 12.64, 10.25], [0.01, 8.42, 10.25], [2.47, 15.21, 10.72], [1.5, 11.0, 10.72], [3.79, 9.01, 13.29], [0.18, 13.23, 13.29], [4.48, 12.61, 13.29], [7.43, 16.83, 13.29], [1.51, 10.99, 15.82], [2.46, 15.2, 15.82], [0.0, 8.43, 16.22], [3.97, 12.64, 16.22], [6.43, 14.3, 16.63], [5.48, 10.08, 16.63], [4.15, 16.28, 19.16], [7.76, 12.06, 19.16], [3.46, 12.67, 19.16], [0.51, 8.46, 19.16], [5.48, 10.08, 21.69], [6.43, 14.3, 21.69], [3.97, 12.64, 22.1], [0.0, 8.43, 22.1], [2.46, 15.2, 22.51], [1.51, 10.99, 22.51], [3.93, 8.9, 24.79], [0.15, 13.3, 24.91], [4.55, 12.35, 24.98], [7.5, 0.03, 25.05], [7.39, 11.51, 28.24], [2.9, 14.93, 27.04], [1.36, 9.14, 28.36], [2.57, 12.24, 28.75], [5.66, 14.09, 28.71], [5.0, 9.32, 28.13], [4.33, 2.87, 43.07], [6.81, 2.03, 42.64], [3.86, 0.51, 41.69], [7.48, 4.47, 41.52], [5.1, 3.26, 40.44], [2.74, 2.03, 39.59], [0.06, 2.69, 39.33], [4.82, 1.0, 38.17], [5.93, 3.71, 37.89], [1.93, 1.57, 36.97], [4.28, 2.8, 36.05], [6.97, 2.13, 35.76], [3.8, 0.46, 34.62], [7.46, 4.49, 34.41], [5.1, 3.29, 33.5], [2.77, 2.09, 32.52], [0.09, 2.74, 32.32], [4.87, 1.1, 31.27], [5.94, 3.71, 30.92], [1.9, 1.75, 29.94], [5.92, 16.35, 43.07], [0.46, 15.51, 42.64], [5.44, 13.99, 41.69], [1.13, 1.1, 41.52], [6.69, 16.74, 40.44], [4.33, 15.52, 39.59], [1.65, 16.17, 39.33], [6.4, 14.49, 38.17], [7.51, 0.34, 37.89], [3.51, 15.06, 36.97], [5.86, 16.28, 36.05], [0.62, 15.62, 35.76], [5.41, 13.93, 34.59], [1.12, 1.11, 34.38], [6.7, 16.75, 33.49], [4.34, 15.54, 32.42], [1.65, 16.21, 32.2], [6.51, 14.62, 31.21], [7.45, 0.47, 30.94], [3.49, 15.16, 29.83], [7.51, 12.98, 43.07], [2.05, 12.14, 42.64], [7.03, 10.62, 41.69], [2.71, 14.59, 41.52], [0.34, 13.37, 40.44], [5.92, 12.15, 39.59], [3.23, 12.8, 39.33], [0.05, 11.12, 38.17], [1.16, 13.83, 37.89], [5.1, 11.69, 36.97], [7.45, 12.91, 36.05], [2.21, 12.25, 35.76], [6.99, 10.58, 34.61], [2.71, 14.6, 34.32], [0.38, 13.35, 33.41], [5.99, 12.17, 32.39], [3.26, 12.8, 32.15], [0.16, 11.1, 31.02], [1.14, 13.85, 30.71], [5.24, 11.51, 29.84], [1.16, 9.61, 43.07], [3.63, 8.77, 42.64], [0.68, 7.25, 41.69], [4.3, 11.21, 41.52], [1.93, 10.0, 40.44], [7.51, 8.77, 39.59], [4.82, 9.43, 39.33], [1.64, 7.75, 38.17], [2.75, 10.46, 37.89], [6.69, 8.32, 36.97], [1.1, 9.54, 36.05], [3.8, 8.88, 35.76], [0.63, 7.21, 34.64], [4.29, 11.25, 34.35], [1.94, 10.03, 33.43], [7.57, 8.79, 32.48], [4.88, 9.46, 32.31], [1.71, 7.7, 31.16], [2.81, 10.29, 30.8], [6.63, 8.13, 29.9], [2.75, 6.24, 43.07], [5.22, 5.4, 42.64], [2.27, 3.88, 41.69], [5.89, 7.84, 41.52], [3.52, 6.63, 40.44], [1.16, 5.4, 39.59], [6.41, 6.06, 39.33], [3.23, 4.38, 38.17], [4.34, 7.09, 37.89], [0.34, 4.94, 36.97], [2.69, 6.17, 36.05], [5.38, 5.51, 35.76], [2.21, 3.82, 34.66], [5.88, 7.86, 34.4], [3.52, 6.62, 33.49], [1.18, 5.39, 32.52], [6.45, 6.06, 32.33], [3.28, 4.44, 31.13], [4.4, 7.1, 31.01], [0.25, 4.86, 29.93]], "relaxed_positions_A": [[4.01, 7.87, 7.61], [7.91, 3.66, 7.61], [3.62, 4.26, 7.33], [0.33, 0.03, 7.33], [5.49, 1.66, 9.93], [6.42, 5.88, 9.94], [3.96, 4.21, 10.25], [0.01, 16.85, 10.25], [2.47, 6.78, 10.72], [1.5, 2.57, 10.72], [3.79, 0.58, 13.29], [0.18, 4.8, 13.29], [4.48, 4.18, 13.29], [7.43, 8.4, 13.29], [1.51, 2.56, 15.82], [2.46, 6.78, 15.82], [0.0, 0.0, 16.22], [3.97, 4.21, 16.22], [6.43, 5.87, 16.63], [5.48, 1.65, 16.63], [4.15, 7.85, 19.16], [7.76, 3.63, 19.16], [3.46, 4.25, 19.16], [0.51, 0.03, 19.16], [5.48, 1.65, 21.69], [6.43, 5.87, 21.69], [3.97, 4.21, 22.1], [0.0, 0.0, 22.1], [2.46, 6.78, 22.51], [1.51, 2.56, 22.51], [3.88, 0.69, 24.75], [0.1, 4.86, 24.76], [4.25, 4.37, 25.08], [7.75, 8.49, 25.08], [0.63, 2.92, 27.86], [2.31, 5.96, 28.82], [0.51, 15.97, 28.7], [4.71, 3.67, 28.4], [6.77, 6.29, 27.92], [4.17, 0.69, 28.59], [4.01, 16.3, 7.61], [7.91, 12.09, 7.61], [3.62, 12.69, 7.33], [0.33, 8.46, 7.33], [5.49, 10.09, 9.93], [6.42, 14.31, 9.94], [3.96, 12.64, 10.25], [0.01, 8.42, 10.25], [2.47, 15.21, 10.72], [1.5, 11.0, 10.72], [3.79, 9.01, 13.29], [0.18, 13.23, 13.29], [4.48, 12.61, 13.29], [7.43, 16.83, 13.29], [1.51, 10.99, 15.82], [2.46, 15.2, 15.82], [0.0, 8.43, 16.22], [3.97, 12.64, 16.22], [6.43, 14.3, 16.63], [5.48, 10.08, 16.63], [4.15, 16.28, 19.16], [7.76, 12.06, 19.16], [3.46, 12.67, 19.16], [0.51, 8.46, 19.16], [5.48, 10.08, 21.69], [6.43, 14.3, 21.69], [3.97, 12.64, 22.1], [0.0, 8.43, 22.1], [2.46, 15.2, 22.51], [1.51, 10.99, 22.51], [4.03, 8.88, 24.69], [0.13, 13.26, 24.88], [4.56, 12.34, 25.01], [7.5, 0.03, 25.08], [7.37, 11.23, 28.37], [2.89, 14.93, 26.98], [1.57, 9.14, 28.37], [2.47, 12.3, 28.72], [5.66, 13.98, 28.66], [4.84, 9.3, 28.07], [4.3, 2.86, 43.07], [6.77, 2.02, 42.63], [3.82, 0.5, 41.68], [7.44, 4.47, 41.51], [5.07, 3.25, 40.43], [2.71, 2.03, 39.58], [0.02, 2.68, 39.32], [4.78, 1.0, 38.17], [5.89, 3.71, 37.88], [1.89, 1.57, 36.96], [4.24, 2.79, 36.04], [6.93, 2.13, 35.76], [3.77, 0.45, 34.6], [7.41, 4.47, 34.37], [5.06, 3.25, 33.47], [2.72, 2.05, 32.49], [0.04, 2.71, 32.28], [4.83, 1.05, 31.23], [5.87, 3.69, 30.91], [1.85, 1.75, 29.88], [5.88, 16.35, 43.07], [0.42, 15.51, 42.63], [5.41, 13.99, 41.68], [1.09, 1.09, 41.51], [6.65, 16.74, 40.43], [4.29, 15.51, 39.58], [1.61, 16.17, 39.32], [6.37, 14.49, 38.17], [7.48, 0.34, 37.88], [3.48, 15.06, 36.96], [5.83, 16.28, 36.04], [0.58, 15.62, 35.76], [5.36, 13.94, 34.59], [1.08, 1.1, 34.36], [6.66, 16.72, 33.47], [4.3, 15.52, 32.42], [1.62, 16.18, 32.18], [6.45, 14.62, 31.17], [7.43, 0.43, 30.9], [3.48, 15.12, 29.77], [7.47, 12.98, 43.07], [2.01, 12.14, 42.63], [6.99, 10.62, 41.68], [2.68, 14.58, 41.51], [0.3, 13.37, 40.43], [5.88, 12.14, 39.58], [3.2, 12.8, 39.32], [0.02, 11.12, 38.17], [1.13, 13.82, 37.88], [5.06, 11.68, 36.96], [7.41, 12.91, 36.04], [2.17, 12.24, 35.76], [6.95, 10.58, 34.59], [2.66, 14.58, 34.31], [0.32, 13.37, 33.4], [5.91, 12.18, 32.39], [3.19, 12.8, 32.16], [0.09, 11.08, 31.1], [1.09, 13.85, 30.7], [5.13, 11.49, 29.82], [1.12, 9.6, 43.07], [3.6, 8.77, 42.63], [0.64, 7.25, 41.68], [4.26, 11.21, 41.51], [1.89, 10.0, 40.43], [7.47, 8.77, 39.58], [4.78, 9.43, 39.32], [1.6, 7.74, 38.17], [2.71, 10.45, 37.88], [6.65, 8.31, 36.96], [1.06, 9.54, 36.04], [3.76, 8.87, 35.76], [0.59, 7.2, 34.62], [4.24, 11.24, 34.33], [1.89, 10.0, 33.43], [7.49, 8.78, 32.48], [4.82, 9.46, 32.28], [1.62, 7.72, 31.15], [2.73, 10.33, 30.81], [6.54, 8.17, 29.87], [2.71, 6.23, 43.07], [5.18, 5.39, 42.63], [2.23, 3.87, 41.68], [5.85, 7.84, 41.51], [3.48, 6.62, 40.43], [1.12, 5.4, 39.58], [6.37, 6.05, 39.32], [3.19, 4.37, 38.17], [4.3, 7.08, 37.88], [0.3, 4.94, 36.96], [2.65, 6.16, 36.04], [5.35, 5.5, 35.76], [2.18, 3.83, 34.62], [5.83, 7.84, 34.37], [3.45, 6.63, 33.44], [1.09, 5.39, 32.48], [6.36, 6.06, 32.3], [3.21, 4.4, 31.18], [4.35, 7.14, 30.94], [0.12, 4.87, 29.88]], "largest_force_eV_per_A": 0.024}, "notes_on_the_results": {"warnings": ["Alone, the slab of CsPbBr₃ carries a field, by which its bare levels were moved 0.14 eV.", "The joined cell has rearranged, moving an atom of Br in CsPbBr₃ by 2.2 Å, and another search could end elsewhere.", "The crystals have begun to react or mix, and the values include that. These atoms have lost at least half of their shortest bonds to their own crystal, and are bonded to the other: 3 Br of CsPbBr₃ (from Pb to Hf).", "The calculated cell of CsPbBr₃ differs in shape from its measured one by over 5%, so the fit and the strains may not be the real crystal's.", "The comparison with measurements had no search of the whole zone, and took every spin–orbit shift from r²SCAN, so it doesn't test how the edges of CsPbBr₃ are found here."], "why_null": "Values of other_endings that aren't known to be sound are left out."}, "run_times": ["structure search with the learned potential PET-MAD and D3 (180 atoms): 740 s on 16 vCPUs (AMD EPYC).", "r²SCAN+rVV10 potentials and edges of a bulk crystal in our DFT code (20 atoms): 8 s on 16 vCPUs (AMD EPYC).", "HSE06 band edges of a bulk crystal in our DFT code (20 atoms): 24 s on 60 vCPUs (AMD EPYC).", "r²SCAN+rVV10 relaxation of a slab in our DFT code, 7 runs (80 to 180 atoms): 38 to 2,393 s each on 16 vCPUs (AMD EPYC).", "r²SCAN+rVV10 single point of a slab in our DFT code, 3 runs (180 atoms): 252 to 340 s each on 60 vCPUs (AMD EPYC).", "r²SCAN+rVV10 single point of a slab in our DFT code, 4 runs (80 to 100 atoms): 58 to 224 s each on 16 vCPUs (AMD EPYC, Intel Xeon).", "HSE06 band edges of CsPbBr₃, at listed points and over the zone, in our DFT code (20 atoms): 19 s on 16 vCPUs (AMD EPYC).", "HSE06 band edges of CsPbBr₃ over the zone, without and with spin–orbit coupling, each started from r²SCAN, in our DFT code (20 atoms): 194 s on 16 vCPUs (Intel Xeon)."]}